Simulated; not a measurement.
{"property": "core-level binding energies and their shifts (XPS)", "surface": "amorphous SiO₂ with 4.1 OH per nm²", "species": "Sn(NMe2)4 (tetrakis(dimethylamido)tin), after a reaction on the surface. It has become C8H25N4Sn (with H from the slab, bonded to the surface's O). Within the slab 1 O–H bond opened.", "structure_from": "r²SCAN+rVV10 in our DFT code relaxed it, after a search with a learned potential. That search was for the whole adsorbate and met this product on the way, so other products may lie lower, and the barrier to it wasn't calculated. In that functional it lies at -2.17 eV from the clean slab and the free adsorbate.", "series": ["Core levels of the products of the adsorption of the compounds M(NMe2)4 on amorphous SiO₂ with 4.1 OH per nm², changing the central atom M", "Core levels of the products of the adsorption of Sn(NMe2)4 on hydroxylated amorphous oxides, changing the oxide", "Core levels of the products of the adsorption of Sn(NMe2)4 on hydroxylated SiO₂, changing its form and face", "Core levels of the products of the adsorption of Sn(NMe2)4 on the metals, nitrides and oxides that meet in selective deposition, changing the surface", "Core levels of the products of the adsorption of Sn(NMe2)4 on amorphous SiO₂, changing how the surface is ended"], "slab": "The slab was cut from a glass that the learned potential PET-MAD-S 1.6 quenched from the melt, and that r²SCAN+rVV10 relaxed to zero stress. Its lower part is held, and the cut bonds there are capped with H or OH. That potential chose which silanols to condense, and annealed the top, and r²SCAN+rVV10 then chose among several forms. Here its cell has 60 O, 29 Si, 36 H, Sn, 8 C and 4 N in all, on 1.45 nm², which makes 0.69 of the added species per nm². This is one patch of 1.5 nm² of one glass, whose sites differ from each other and from other patches'. It has strained small rings, and hollows about 5 Å deep. The clean face is metastable, as a rearranged form of a slab of 101 atoms lies about 1.6 eV lower in r²SCAN+rVV10.", "definition": "A binding energy is the energy that takes one electron out of that atom's core shell, with the other electrons relaxed and the nuclei held, as in the main line of an X-ray photoelectron spectrum (XPS). It counts from the clean face's vacuum level, with the substrate's own lines held where they are on the clean face, as spectra are aligned in practice. A measured spectrum counts from the sample's Fermi level, and so lies several eV lower, so it's the distances between the lines here, the substrate's included, that compare with one. A shift is this line less the other, so that a positive one is a higher binding energy. Its initial-state part is the change in the depth of the shell's Kohn–Sham level without a hole, and its final-state part is the rest, which is negative where the hole is better screened. Satellites, multiplets and vibrations are left out.", "method": "Plane-wave PAW DFT in VASP 6.6.1, in r²SCAN, HSE06 and PBEsol, all on that one structure, with a cutoff of 450 eV, real-space projectors, Gaussian smearing of 0.05 eV, the Γ point, and the Coulomb kernel cut off across the vacuum. The PAW files are O, Si_GW, H, Sn_d, C and N_GW. Each energy is the difference of two self-consistent total energies, with and without the hole (ΔSCF). The hole is spherical and has no spin, and the rest of the core is frozen. The runs have no spin. The electron leaves the slab. Our own classical correction turns the thin slab, with a hole in every cell, into a thick solid with one hole. It treats the hole as a charge in a layered dielectric (after Komsa and Pasquarello, Phys. Rev. Lett. 110, 095505, 2013), whose permittivity is the slab's own answer to a field in r²SCAN. With a hole the bands' fillings are held, with few or no empty bands, so VASP's warnings of too few bands and of their order are expected. The energy is minimised until a step gains under 3 meV, or for at most 16 steps (twice, if those still gain over 30), in PBEsol from the ground state's orbitals, and then in each other functional from the last one's. That aims at the state which grows out of the ground state, though where the hole pulls an empty level down, electrons can drift into it. Charges are Bader's, from critic2, and count the hole's own. They're only a rough guide to a shift, since a hole makes its atom's basin swell, and the border between two atoms of one element moves easily. So a species' gain of Bader electrons overstates what the hole draws from the slab, most of all where its atom is bonded to the surface. A bond here is a distance within about 0.4 Å of the sum of two covalent radii.", "scale": "The calculation gives only differences, so each functional is made to match one measured line of each element, which no shift depends on: Sn 3d5/2 at 484.9 eV from the Fermi level in white tin (as given by the X-Ray Data Booklet), with HSE06 made to match r²SCAN on SnMe4 gas instead; N 1s at 405.52 eV in NH3 gas (as given by Jana and Herbert, 2023); C 1s at 290.84 eV in CH4 gas (as given by Wang and Chong, 2025); O 1s at 539.9 eV in H2O gas (as given by Ozaki et al., 2016); Si 2p3/2 at 107.1 eV in SiH4 gas (our estimate from the 107.3 eV that Ozaki et al., 2016 give for Si 2p, which we take for the doublet's centre). ", "known_errors": "Our lab check was on OH, water and small molecules on oxides, half of them on TiO₂. r²SCAN missed 14 measured shifts between two lines of one element in one sample by 0.30 eV on average, or 11% of their mean size (HSE06 by 0.31 eV and PBEsol by 0.29 eV), and by 1.1 at most, and had the right sign in 14 of the 14 of 0.2 eV or more. It missed 4 distances between lines of unlike elements by 0.34 eV on average, or 0.16% (HSE06 by 0.26 eV and PBEsol by 0.53 eV), and by 0.5 at most. That met our own marks. It had no case like this one, with such a species on this sort of substrate, so these values' errors may be larger. The scale of Sn is set in a metallic crystal, and carries over to other materials less well. On such scales r²SCAN's binding energies of gases were off from measurements by -0.1 to +0.1 eV for Sn, -1.2 to -0.3 eV for Ti, -1.1 to -0.3 eV for Cr, +0.3 to +0.4 eV for Fe and +0.2 to +0.9 eV for Co (at most 0.3%), and no other element was tested. A distance between such a line and another element's has that error too, and shifts between like compounds should be surer. On the molecules by which we chose the PAW files, r²SCAN's shifts differed on average from those of all-electron PySCF, whose whole core relaxes, by 0.03 eV for Sn (1%; 5 molecules; 0.17 eV in the final-state part alone), 0.04 eV for N (1%; 8 molecules; 0.02 eV in the final-state part alone), 0.05 eV for C (1%; 10 molecules; 0.03 eV in the final-state part alone), 0.03 eV for O (2%; 8 molecules; 0.05 eV in the final-state part alone) and 0.18 eV for Si (7%; 6 molecules; 0.11 eV in the final-state part alone). In tests on a few insulators and semiconductors, a line moved by 0.03 eV on average and 0.16 at most with the holes twice as far apart, at the same coverage (21 holes, in PBEsol); by 0.03 eV on average and 0.10 at most with a thicker slab (9 holes, in PBEsol); by 0.01 eV on average and 0.08 at most with a finer k-mesh (15 holes, in PBEsol); by 0.03 eV on average and 0.13 at most with a cutoff of 600 eV and exact projectors (9 holes, in r²SCAN). Between our thin slabs of one compound, the distance of the substrate's own lines from each other varies by up to about 0.4 eV (0.7 in SrTiO₃). No shift of a surface species from a free molecule was checked against measurements, and such a one also has the error of the face's vacuum level. The lines are for this coverage, and include the field of the species in the other cells. In three PBEsol tests outside metals, a quarter of the coverage moved a line by 0.14 to 0.37 eV, or 14 to 27% of the species' change to the vacuum level. A line also depends on its structure: bonds 0.02 Å shorter moved one molecule's Hf 4f by 0.22 eV.", "substrate": {"about": "Its own lines are of a hole on one atom near the clean slab's middle, which is only 5 Å under its outermost atoms, moved by their initial-state shifts to the mean of that element's atoms there.", "binding_energy_eV": {"Si 2p3/2": {"r²SCAN": 108.86, "HSE06": 108.91, "PBEsol": 108.59}, "O 1s": {"r²SCAN": 538.2, "HSE06": 538.17, "PBEsol": 538.16}}, "standard_deviation_of_those_atoms'_levels_in_r²SCAN_eV": {"Si": 0.18, "O": 0.16}, "electronic_permittivity_in_the_slab's_middle_in_r²SCAN": 2.3, "change_of_the_vacuum_level_from_the_clean_face's_in_r²SCAN_eV": -0.66}, "lines": [{"line": "Sn 3d5/2", "atom": "Sn1", "which_is": "Sn in C8H25N4Sn, bonded to 4 N, and to O of the surface", "atoms_like_it_with_itself": 1, "bond_lengths_ang": {"N": [2.05, 2.06, 2.09, 2.39], "surface O": [2.05]}, "height_over_the_clean_face's_outermost_heavy_atom_ang": 1.3, "binding_energy_eV": {"r²SCAN": 492.1, "HSE06": 492.26, "PBEsol": 491.85}, "shifts": [{"from": "free Sn(NMe2)4's Sn bonded to 4 N", "eV": {"r²SCAN": 0.62, "HSE06": 0.67, "PBEsol": 0.52}, "initial-state_part_in_r²SCAN_eV": 1.23, "final-state_part_in_r²SCAN_eV": -0.61}], "in_r²SCAN": {"bader_charge_without_and_with_the_hole_e": [2.21, 2.4], "species'_gain_of_bader_electrons_with_the_hole": 0.15, "correction_for_the_hole's_images_already_included_eV": 2.52}}, {"line": "N 1s", "atom": "N2", "which_is": "N in C8H25N4Sn, bonded to 2 C and Sn", "atoms_like_it_with_itself": 2, "bond_lengths_ang": {"C": [1.45, 1.45], "Sn": [2.05]}, "height_over_the_clean_face's_outermost_heavy_atom_ang": 1.6, "binding_energy_eV": {"r²SCAN": 403.22, "HSE06": 403.29, "PBEsol": 403.36}, "shifts": [{"from": "free Sn(NMe2)4's N bonded to 2 C and Sn", "eV": {"r²SCAN": -0.16, "HSE06": -0.15, "PBEsol": -0.19}, "initial-state_part_in_r²SCAN_eV": 0.43, "final-state_part_in_r²SCAN_eV": -0.59}], "in_r²SCAN": {"bader_charge_without_and_with_the_hole_e": [-1.26, -1.18], "species'_gain_of_bader_electrons_with_the_hole": 0.11, "range_of_the_like_atoms'_initial-state_shifts_from_this_one_eV": [0.0, 0.28], "correction_for_the_hole's_images_already_included_eV": 2.55}}, {"line": "N 1s", "atom": "N3", "which_is": "N in C8H25N4Sn, bonded to 2 C and Sn", "atoms_like_it_with_itself": 1, "bond_lengths_ang": {"C": [1.47, 1.47], "Sn": [2.09]}, "hydrogen_bonds": ["accepted from O, 1.47 Å from the H"], "height_over_the_clean_face's_outermost_heavy_atom_ang": 0.5, "binding_energy_eV": {"r²SCAN": 404.37, "HSE06": 404.46, "PBEsol": 404.48}, "shifts": [{"from": "free Sn(NMe2)4's N bonded to 2 C and Sn", "eV": {"r²SCAN": 1.0, "HSE06": 1.02, "PBEsol": 0.94}, "initial-state_part_in_r²SCAN_eV": 1.61, "final-state_part_in_r²SCAN_eV": -0.61}], "in_r²SCAN": {"bader_charge_without_and_with_the_hole_e": [-1.27, -1.19], "species'_gain_of_bader_electrons_with_the_hole": 0.16, "correction_for_the_hole's_images_already_included_eV": 2.46}}, {"line": "C 1s", "atom": "C4", "which_is": "C in C8H25N4Sn, bonded to 3 H and N", "atoms_like_it_with_itself": 8, "bond_lengths_ang": {"H": [1.09, 1.1, 1.1], "N": [1.44]}, "height_over_the_clean_face's_outermost_heavy_atom_ang": 3.8, "binding_energy_eV": {"r²SCAN": 291.23, "HSE06": 291.27, "PBEsol": 291.18}, "shifts": [{"from": "free Sn(NMe2)4's C bonded to 3 H and N", "eV": {"r²SCAN": 0.26, "HSE06": 0.29, "PBEsol": 0.23}, "initial-state_part_in_r²SCAN_eV": 0.86, "final-state_part_in_r²SCAN_eV": -0.6}], "in_r²SCAN": {"bader_charge_without_and_with_the_hole_e": [0.47, -0.72], "species'_gain_of_bader_electrons_with_the_hole": 0.08, "range_of_the_like_atoms'_initial-state_shifts_from_this_one_eV": [-0.54, 0.56], "correction_for_the_hole's_images_already_included_eV": 2.68}}, {"line": "N 1s", "atom": "N5", "which_is": "N in C8H25N4Sn, bonded to H, 2 C and Sn", "atoms_like_it_with_itself": 1, "bond_lengths_ang": {"H": [1.02], "C": [1.47, 1.48], "Sn": [2.39]}, "height_over_the_clean_face's_outermost_heavy_atom_ang": 0.8, "binding_energy_eV": {"r²SCAN": 405.83, "HSE06": 405.93, "PBEsol": 405.82}, "shifts": [{"from": "free Sn(NMe2)4's N bonded to 2 C and Sn", "eV": {"r²SCAN": 2.45, "HSE06": 2.49, "PBEsol": 2.28}, "initial-state_part_in_r²SCAN_eV": 2.67, "final-state_part_in_r²SCAN_eV": -0.22}], "in_r²SCAN": {"bader_charge_without_and_with_the_hole_e": [-1.18, -1.21], "species'_gain_of_bader_electrons_with_the_hole": 0.08, "correction_for_the_hole's_images_already_included_eV": 2.49}}, {"line": "O 1s", "atom": "O6", "which_is": "surface O bonded to Si, and to Sn of the species", "atoms_like_it_with_itself": 1, "bond_lengths_ang": {"Si": [1.59], "species Sn": [2.05]}, "height_over_the_clean_face's_outermost_heavy_atom_ang": -0.4, "binding_energy_eV": {"r²SCAN": 536.38, "HSE06": 536.37, "PBEsol": 536.4}, "shifts": [{"from": "the substrate's own line", "eV": {"r²SCAN": -1.83, "HSE06": -1.8, "PBEsol": -1.76}, "initial-state_part_in_r²SCAN_eV": -1.1, "final-state_part_in_r²SCAN_eV": -0.73}], "in_r²SCAN": {"bader_charge_without_and_with_the_hole_e": [-1.5, -0.86], "correction_for_the_hole's_images_already_included_eV": 2.41}}], "agreement_of_the_functionals": {"shifts_whose_sign_they_agree_on": 6, "shifts_whose_sign_they_disagree_on": 0, "their_mean_span": "0.10 eV, or 10% of the shifts' mean size"}, "clean_face's_top_atoms'_binding_energies_in_r²SCAN_eV": ["O bonded to H and Si, 0.0 Å deep: 537.80", "O bonded to H and Si, 0.4 Å deep: 538.92", "O bonded to 2 Si, 2.8 Å deep: 538.15"], "structure": {"about": "In Å, with z along the outward normal. The atoms with lines are numbered, and the rest of the species and the slab's nearest atoms follow.", "cell_ang": [[12.048, 0.0, 0.0], [-0.184, 12.041, 0.0], [0.0, 0.0, 26.0]], "atoms": ["Sn1 0.00 0.00 0.00", "N2 -1.98 0.39 0.33", "N3 0.88 1.71 -0.82", "C4 1.97 0.06 2.44", "N5 1.71 -1.59 -0.51", "O6 -0.54 -0.99 -1.72", "H 1.52 -1.66 -1.51", "C -2.89 -0.71 0.55", "C -2.30 1.53 1.17", "H -3.91 -0.41 0.28", "H -2.93 -1.05 1.60", "H -2.62 -1.57 -0.07", "H -1.62 2.37 0.97", "H -2.26 1.32 2.25", "H -3.32 1.87 0.94", "C 1.57 1.48 -2.09", "C 1.71 2.51 0.08", "H 0.90 1.00 -2.80", "H 2.48 0.88 -1.99", "H 1.88 2.45 -2.51", "H 1.80 3.53 -0.33", "H 1.26 2.57 1.07", "H 2.73 2.11 0.18", "C 1.25 -2.85 0.12", "C 3.15 -1.40 -0.29", "H 1.26 -2.72 1.20", "H 0.23 -3.07 -0.21", "H 1.90 -3.68 -0.15", "H 3.36 -1.42 0.78", "H 3.48 -0.44 -0.69", "H 3.72 -2.19 -0.77", "C -0.25 -0.58 2.98", "N 0.61 0.00 1.97", "H -1.28 -0.64 2.62", "H -0.25 0.04 3.89", "H 0.07 -1.59 3.27", "H 2.64 0.50 1.69", "H 2.38 -0.93 2.72", "H 2.04 0.69 3.34", "H -0.11 2.71 -1.27", "Si -1.53 -1.05 -2.96", "O -4.71 1.07 -1.37", "O -7.09 -3.16 -2.57", "O 1.93 2.80 -4.93", "O -0.77 3.49 -1.59", "O -1.12 0.06 -4.08", "O -1.36 -2.57 -3.62", "H -4.33 1.97 -1.47", "O -9.39 -4.33 -2.61", "O -3.09 -0.74 -2.64", "H -2.52 3.14 -1.59", "O 2.14 0.12 -5.27", "Si 1.37 4.34 -4.76", "Si -4.49 0.11 -2.63", "Si -8.29 -3.56 -3.55", "Si 1.50 1.52 -5.85", "O -0.11 4.30 -4.10", "O -3.45 3.31 -1.87", "O -8.91 -2.20 -4.21", "O 2.16 5.40 -3.80", "O 0.39 5.92 -2.03", "O -0.12 1.49 -5.94", "O -5.62 -1.05 -2.54"]}, "run_times": ["the ground state of a slab in VASP, in PBEsol and then r²SCAN and then HSE06, with its answer to a field (138 atoms): 797 s on 16 vCPUs (Intel Xeon).", "a core hole of a slab in VASP, in PBEsol and then r²SCAN and then HSE06, 6 runs (138 atoms): 516 to 1,124 s each on 16 vCPUs (AMD EPYC, Intel Xeon)."]}